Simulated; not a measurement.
{"formula": "Ba3Te2", "space_group": "R-3m", "property": "orbital make-up of the electronic states", "method": {"name": "r²SCAN+rVV10, with Löwdin's projections of the states", "program": "our DFT code", "known_error": "In our tests on 61 crystals, our DFT code and VASP agreed within 0.05 eV on a centre and 1 point on a share nine times in ten, but another choice of orbitals often changes a share by 10 to 60% of itself, and typically moves a centre by 0.1 eV, or by 0.3 for an early metal's d and 0.7 for a metal's p."}, "notes": ["Our DFT code projects the states on free atoms' orbitals, made orthogonal by Löwdin's method, and our own script averages over energy, so counts and shares are approximate.", "A shell's centre is the mean energy of the middle 80% of its filled states, over all its element's atoms, and its marks are the means around their 10% and 90% points. Its count includes its share of the bonds, so a formally empty shell has one too.", "Energies are from the Fermi level, and states are counted down to −17 eV. A shell may have gaps between its marks, so its centre is a mean and needn't be a level. Weight in a distant band can pull a mark far out, and the centre too.", "Densities of states are of both spins, and are converged to about 5%, except beside narrow peaks and in dips. Those at the Fermi level are averaged over about 0.1 eV, so beside a steep edge they take in its tail.", "The rest of the states lies in shells that aren't named, such as most elements' outer s, or in no orbital, as between the atoms. Most metals' empty p shells aren't projected on, so their neighbours' counts and shares take in part of that weight.", "The empty d shell of Ba is projected on for the shares, and not for the counts.", "The d shell of Ba is wide enough to take in part of the neighbours' states, so its weight at the Fermi level can be too high.", "These states are calculated without spin–orbit coupling, which would split Ba 5p and Te 5p.", "The remaining notes are on the crystal's structure and ground state.", "r²SCAN+rVV10 can give a metal moments that are too large, or that the real one lacks, and can choose the wrong order."], "caution": "The crystal's structure or ground state is in some doubt; see the notes after the results.", "structure": {"cell": {"a": 4.891, "c": 36.532}, "sites": [["Ba", "3a", 0, 0, 0], ["Ba", "6c", 0, 0, 0.2213], ["Te", "6c", 0, 0, 0.3897]], "relaxed_in": "r²SCAN+rVV10", "starting_structure": "a calculated one from the Alexandria database"}, "values": {"filled_shells": {"Ba 5p": {"electrons_per_atom": 6.0, "centre_eV": -14.65, "lower_mark_eV": -14.9, "upper_mark_eV": -14.4}, "Te 5s": {"electrons_per_atom": 1.9, "centre_eV": -11.36, "lower_mark_eV": -12.4, "upper_mark_eV": -11.2}, "Te 5p": {"electrons_per_atom": 5.4, "centre_eV": -3.08, "lower_mark_eV": -3.7, "upper_mark_eV": -2.6}}, "states_at_the_fermi_level_per_eV_per_atom": 0.37, "mean_states_per_eV_per_atom_in_ranges_from_the_fermi_level": {"−1.5 to 0 eV": 0.27, "−0.3 to 0 eV": 0.55, "0 to 0.3 eV": 0.39, "0 to 1.5 eV": 0.71}, "shares_at_the_fermi_level_percent": {"Ba 5d": 77, "Te 5p": 3, "the rest": 19}, "states_at_the_fermi_level_per_eV_per_atom_of_its_element": {"Ba 5d": 0.47, "Te 5s": 0.004, "Te 5p": 0.027}}, "ground_state": {"method": "r²SCAN+rVV10", "program": "our DFT code", "energy_above_hull_meV_per_atom": 60, "magnetic_order": "ferrimagnetic", "kind_of_order_is_decided_in_this_method": false}, "notes_on_the_results": {"notes": ["Within 1.5 eV of the Fermi level the density of states, per eV and atom and averaged over about 0.1 eV, is highest (1.13) at +0.90 eV. Unaveraged, it is under 0.002, as in a gap or a very light band, from about −2.36 to −1.16 eV.", "The remaining notes are on the crystal's structure and ground state.", "The magnetic order is undecided, since the states that were compared may fill their orbitals differently."]}, "run_times": {"this_property": ["Our DFT code, r²SCAN+rVV10 single point with density of states, 4 runs (5 atoms, 9×9×9 k-mesh, 16×16×16 k-mesh for the density of states, spin-polarised): 2.3 to 3.6 min each on 16 vCPUs (AMD EPYC), summing to 11 min.", "Of these, the runs added for the analysis of the shells (methods run: r²SCAN+rVV10) used 87 vCPU-minutes.", "Of these, the runs added for the analysis of the Fermi level (methods run: r²SCAN+rVV10) used 96 vCPU-minutes.", "A calculation may also rest on runs that weren't added for it."]}}